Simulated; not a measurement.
{"formula": "SrNi4Sb12", "space_group": "Im-3", "property": "relaxed structure and formation energy", "method": {"name": "r²SCAN", "program": "dft", "known_error": "On compounds other than oxides and halides in our tests, it missed measured formation enthalpies by 0.06 eV per atom and volumes by 1.6% on average. Its competing phases and elements may have used any of our builds. Put on one zero, their energies agreed within 0.13 meV per atom in nine of ten, but about one magnetic run in fifty ended in another state."}, "notes": ["A learned potential took the relaxation's first steps, and DFT finished it. No distortion of lower symmetry was looked for, except any that an order of spins or orbitals brings, so the crystal may be unstable against one.", "The values with spin–orbit coupling rest on a further run, with no atom moved. All the others leave it out.", "The hull is built from a list of measured and predicted phases of these elements, in the same method. Most of those were relaxed by a learned potential and then loosely by DFT, which in a few left the potential's cell as it was.", "In our tests the cohesive energies of 22 transition metals missed by 0.4 eV per atom on average, and a compound carries its elements' errors in proportion.", "The states at the Fermi level are averaged over about 0.1 eV.", "Our list of phases has no other structure of this formula, so none was compared."], "values": {"formation_energy_eV_per_atom": -0.228, "energy_above_hull_meV_per_atom": 51, "cohesive_energy_eV_per_atom": 3.22, "band_gap_eV": 0.0, "states_at_fermi_level_per_eV_per_atom": 0.66, "unenhanced_sommerfeld_coefficient_mJ_per_K2_per_mol_of_atoms": 1.55, "density_g_per_cm3": 7.39, "volume_Å3_per_atom": 23.59, "magnetic_order": "none", "formation_energy_with_spin_orbit_eV_per_atom": -0.224, "band_gap_with_spin_orbit_eV": 0.0, "states_at_fermi_level_with_spin_orbit_per_eV_per_atom": 0.67, "dimensions_of_bonding": 3, "is_polar": false, "nearest_neighbours_Å": {"Ni–Sb": 2.6, "Sr–Sb": 3.49}, "neighbours": {"Sr": "12 Sb at 3.49 Å [distorted icosahedron]", "Ni": "6 Sb at 2.60 Å [octahedron, angles 84 to 96°]", "Sb": "2 Ni at 2.60 Å (127° apart), 2 Sb at 2.98 and 3.00 Å and 1 Sr at 3.49 Å [4 more Sb at 3.48 Å]"}, "lowest_mixture_of_other_formulas": [{"formula": "NiSb2", "space_group": "Pnnm", "share_of_atoms": 0.706, "formation_energy_eV_per_atom": -0.193, "structure_is_from": "the Materials Project"}, {"formula": "SrSb3", "space_group": "C2/m", "share_of_atoms": 0.235, "formation_energy_eV_per_atom": -0.607, "structure_is_by_analogy": true}, {"formula": "Sb", "share_of_atoms": 0.059}], "energy_above_that_mixture_meV_per_atom": 51}, "structure": {"cell": {"a": 9.291}, "sites": [["Sr", "2a", 0, 0, 0], ["Ni", "8c", 0.25, 0.25, 0.25], ["Sb", "24g", 0, 0.1613, 0.3394]], "relaxed_in": "r²SCAN", "before_relaxation": {"source": "a calculated one from the Alexandria database", "space_group": "Im-3", "cell": {"a": 9.353}, "sites": [["Sr", "2a", 0, 0, 0], ["Ni", "8c", 0.25, 0.25, 0.25], ["Sb", "24g", 0, 0.1619, 0.3385]]}}, "notes_on_the_results": {"notes": ["The formation energy is relative to fcc Sr (ferromagnetic in r²SCAN, unlike the real metal; the moments lower that metal by about 8 meV per Sr atom), ferromagnetic fcc Ni and rhombohedral Sb.", "The relaxed crystal is itself among the listed phases, one built by analogy with a form of SrFe₄Sb₁₂.", "No lower state came from starting with parallel or opposed spins."]}, "run_times": {"relaxation_and_ground_state": ["The learned potential PET-OMat, first guess at the structure, which DFT may not use (17 atoms): 6 s on 4 vCPUs (Intel Xeon).", "r²SCAN single point, 7 runs (17 atoms): from 10 s (5×5×5 k-mesh, light settings) to 48 s (5×5×5 k-mesh, spin-polarised, light settings) on 4 vCPUs (Intel Xeon), summing to 2.8 min.", "r²SCAN single point, 3 runs (spin-polarised, light settings): from 14 s to 18 s (both of those: 34 atoms, 54 k-points) on 16 vCPUs (AMD EPYC), summing to 50 s.", "r²SCAN relaxation (17 atoms, 5×5×5 k-mesh, 4 steps): 7 s on 16 vCPUs (AMD EPYC).", "r²SCAN single point with band energies (17 atoms, 5×5×5 k-mesh, bands at 35 k-points): 12 s on 16 vCPUs (AMD EPYC).", "r²SCAN single point with density of states (17 atoms, 4×4×4 k-mesh, 8×8×8 k-mesh for the density of states): 17 s on 16 vCPUs (Intel Xeon).", "r²SCAN+SOC single point with density of states (17 atoms, 4×4×4 k-mesh, 8×8×8 k-mesh for the density of states): 38 s on 16 vCPUs (Intel Xeon).", "Together these used 45 vCPU-minutes."]}}